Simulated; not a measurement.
{"formula": "Ag2SO3", "space_group": "P2_1/c", "property": "point defect", "of": {"defect": "interstitial O"}, "method": {"name": "r²SCAN supercell at one k-point, searched from several starting structures in PBEsol, corrected for its size, and set against HSE06's band edges", "program": "VASP 6.6.1, with our DFT code for the band edges and the permittivity, and pydefect 0.10.1 for the correction"}, "notes": ["Charges from +2 to −2 were calculated, in a supercell of 96 atoms whose images lie 12.2 Å apart. There, at one mean-value k-point, away from Γ, VASP relaxed 20 defect structures with PBEsol, and then, with r²SCAN, the best at each charge that the defect held. A relaxation stops, often at its first step in the second functional, once it is predicted to gain under 4 meV more in the first or 8 meV in the second, and that gain is counted. One that runs out of steps may have up to 50 meV left. The size correction (after Kumagai and Oba) uses a static permittivity of 8.4 to 11.1 by axis.", "The remaining notes are on the crystal's structure and ground state.", "r²SCAN puts Cu's and Ag's filled d levels too high, so such a compound's gap is typically 0.8 to 1.5 eV too narrow, and can close."], "caution": "Some of these results are doubtful; see the notes after them.", "structure": {"cell": {"a": 4.603, "b": 8.01, "c": 10.276, "beta": 111.88}, "sites": [["Ag", "4e", 0.069, 0.0217, 0.2027], ["Ag", "4e", 0.3652, 0.1129, 0.5641], ["S", "4e", 0.313, 0.7076, 0.6201], ["O", "4e", 0.1644, 0.6238, 0.1281], ["O", "4e", 0.3086, 0.6944, 0.4721], ["O", "4e", 0.3462, 0.2196, 0.784]], "relaxed_in": "r²SCAN", "starting_structure": "a measured one from the Crystallography Open Database"}, "values": {"host_band_gap_eV": 3.51, "stable_charges": [0], "further_charges_may_be_stable": true, "transition_levels": [], "formation_energy_with_fermi_level_at_valence_band_top_eV": {"+1": 0.1, "0": -0.09}, "formation_energy_with_fermi_level_in_mid_gap_eV": -0.09, "growth_for_these_energies": {"favours_the_defect": "most", "chemical_potentials_from_elements_at_0_K_eV": {"O": -1.63}, "in_equilibrium_with": ["the phases into which the crystal would decompose, in its place", "solid AgS₂ (structure by analogy)", "solid Ag₃SO₄ from our own calculations", "solid Ag₂S₂O₇ from the Materials Project"]}}, "ground_state": {"method": "r²SCAN", "program": "our DFT code", "energy_above_hull_meV_per_atom": 97, "magnetic_order": "none"}, "notes_on_the_results": {"notes": ["Aligned by the mean electrostatic potential, HSE06's valence-band top lies 0.67 eV below r²SCAN's, and its conduction-band bottom 0.31 eV above r²SCAN's, whose gap is 2.54 eV with the supercell's settings. Unless it is said below, a deep level stays put while those edges move, so its depth changes by that edge's shift.", "No positive state was found to be stable in the gap (though the crossing (+1/0) lies only 0.18 eV inside the valence band). It isn't clear whether one of its orbitals shifts with a band edge from r²SCAN to HSE06, which leaves its acceptor level (between 3.02 and 3.33 eV above the valence-band top) unsettled.", "At a charge of −1, with one unpaired electron and 42% of the atoms' spin on three Ag, it has 1 S at 1.45 Å. At a charge of 0, it has 1 S at 1.45 Å.", "At a charge of −2 it or the atoms near it can rearrange, but the best such structure that was found misses being stable by 0.12 eV where it comes nearest: it has 1 S at 1.50 Å, and one S atom has moved 0.7 Å towards it.", "These energies put the crystal 97 meV per atom above its competing phases of other formulas, so it is taken as level with them, which narrows the chemical potentials' range or fixes them. From its element at 0 K, whatever else that would form, it costs 1.63 eV less.", "At a charge of −1 the defect can capture a hole from the valence-band top, which frees 3.02 eV. Its luminescence isn't settled, since its level (0/−1) turns on whether one of its orbitals moves with a band edge, which is in doubt, so these numbers are only for information. The atoms then move, by 8.1 amu^½ Å in mass-weighted distance, and give 0.68 eV to phonons, so the emission peaks at 2.34 eV. Of that relaxation, 0.15 eV is the correction for the cell's size, mostly for the ions' polarisation beyond it. The motion and its forces are only those within the cell. By the forces that set off that motion, the phonons' mean energy is 32 meV, and so the Huang–Rhys factor is 21. That makes the band 0.35 eV wide at half its height in the cold, and 0.47 eV at 300 K. The two states' parabolas cross 2.0 eV up, which is the classical barrier to capture without light. Any error in HSE06's gap passes into these energies.", "At a charge of −1, but for the move of the conduction-band bottom to HSE06's, electrons are bound hardly more deeply than in the perfect crystal, if at all, and may lie on the host. So that charge isn't counted. Whether a charge more negative than 0 is stable isn't known, since that turns on an energy that this method can't give.", "These numbers aren't settled, and are only for information. With the Fermi level at the valence-band top, the formation energy came out at 3.68 eV at a charge of +2, 2.94 eV at −1 and 6.57 eV at −2. Counted from the valence-band top, the runs put the level (0/−1) at 3.02 eV.", "O₂ is taken as no richer than at 1000 K and 1 bar, and all else is at 0 K. No growth is in equilibrium with so unstable a crystal. Its own atoms' chemical potentials are on average 0.10 eV higher than those that are used, and one element's may be many times that, which would shift the formation energies, but not the levels. When neutral it costs about nothing, so it mixes freely with the host.", "At a charge of +1, where it isn't stable, the last carriers may be the band's own, which only so small a cell holds near the defect. Each charge's spin was chosen at a k-point that splits degenerate levels, and in PBEsol unless another came close there, so a higher one may be the true one. Only its likeliest places were calculated, so a lower one may have been missed. Only the nearest neighbours are listed, so longer bonds may be left out. HSE06 often makes so wide a gap too narrow, by a few tenths of an eV or, in the widest, by over 2 eV, so levels may lie further from one edge or both than is given, and one just inside the true gap may be missed. The edges' error also passes into the formation energies of charged states, and of those with a shallow or localised carrier."], "on_the_method": {"known_error": "This sort of defect wasn't checked systematically, but donors' levels deeper than 0.1 eV were 0.4 eV from measured ones on average, and anion vacancies' 0.6 eV; formation energies were 0.5 eV off for Schottky and Frenkel pairs, nearly all in halides, and a like calculation of neutral oxygen vacancies was 0.8 eV off."}}, "run_times": {"this_property": ["Our DFT code, r²SCAN single point (24 atoms, 36 k-points): 14 s on 4 vCPUs (AMD EPYC).", "Our DFT code, HSE06 single point with band energies (24 atoms, 45 k-points, bands at 3 k-points): 5.0 min on 16 vCPUs (AMD EPYC).", "Our DFT code, r²SCAN single point with band energies (24 atoms, 64 k-points, bands at 4 k-points): 10 s on 16 vCPUs (AMD EPYC).", "Our DFT code, r²SCAN DFPT Γ-point phonons, permittivity and Born charges with their ground state (24 atoms, 54 k-points, further k-points of its own for the field's response): 6 s on one H100 GPU.", "pydefect, finite-size charge corrections, 25 runs: 2 to 5 s each on 4 vCPUs, summing to 68 s.", "Its runs, timed or not, include those on the perfect crystal, and any on an element, but not those behind its hull of competing phases."]}}